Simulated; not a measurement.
{"material": "amorphous Hf₈₂La₉Sc₉ oxide", "family": "amorphous high-κ oxides", "design": {"base": "Hf", "second": "Sc", "second_percent": 9, "third": "La", "third_percent": 9, "fourth": null, "fourth_percent": 0, "nitrogen": 0}, "nominal_atomic_percent": {"Hf": 28.18, "La": 3.09, "O": 65.64, "Sc": 3.09}, "method": "One cell of this glass, which learned potentials quenched from the melt and DFT then relaxed. One cell's values scatter about the glass's. Springs kept the hot anions from pairing. So fast a quench leaves more disorder than a real glass has, and the composition may really crystallise or unmix. VASP then calculated the cells in r²SCAN+rVV10 at one k-point, without spin. A cell counts as relaxed if no force is over 0.15 eV/Å. A learned potential proposes how the ions follow a strain or a field, and directions in which it slides are pinned. That can leave one cell's modulus a fifth too high. The moduli are Voigt's averages, an upper bound. Neighbours are counted within 1.32 times the cation's usual distance to its three nearest anions, and their means are over the cations. The mean bond length averages each kind of bond's median. The formation energy is from the elements' crystals and molecules, whose runs had their own cutoff and k-meshes, with no correction. The electrons' responses are plain r²SCAN's. The spectrum is of independent electrons on a finer mesh, with the empty bands raised by HSE06's shift. Tauc's line is fitted where α is 30,000 to 200,000 per cm, and no gap is given where it ends well below the cells' lowest transitions. The index is at 633 nm, from ε∞ in a finite field, with that spectrum's dispersion.", "check_against_measurements": {"summary": "Against measurements on dense films and bulk glasses of oxides and oxynitrides, this method's mean error, and its root-mean-square error in a change, were: density 1% low and 5% (45 cases); Young's modulus 18% low and 21% (29 cases); index 1% high and 3% (34 cases); dielectric constant κ 3% low and 37% (76 cases); Tauc gap 13% low and 23% (31 cases, and 1 with no value). Over amorphous materials of all sorts, they were 1% high and 2% for 50 bond lengths, and 1% high and 13% for 53 coordination numbers. No formation energy or thermal conductivity was compared.", "properties": {"density": {"bar": "met", "least_change_taken_as_resolved": "12%"}, "Young's modulus": {"bar": "missed, with an error in a change of 21% (23% among films), against a bar of 11% and 64% for predicting no change", "least_change_taken_as_resolved": "26%"}, "refractive index": {"bar": "missed, with an error in a change of 4.1% among films, against a bar of 3.5% and 19% for predicting no change", "least_change_taken_as_resolved": "7%"}, "dielectric constant κ": {"bar": "missed, with an error in a change of 37% (45% among films), against a bar of 15% and 90% for predicting no change", "least_change_taken_as_resolved": "57%"}, "Tauc gap": {"bar": "missed, with an error in a change of 23%, against a bar of 9% and 39% for predicting no change", "least_change_taken_as_resolved": "26%"}, "mean bond length": {"bar": "missed, with an error in a change of 2.7% among films, against a bar of 2% and 22% for predicting no change", "least_change_taken_as_resolved": "4%"}, "mean coordination number": {"bar": "missed, with an error in a change of 13% (15% among films), against a bar of 10% and 69% for predicting no change", "least_change_taken_as_resolved": "17%"}}}, "atoms_in_the_cell": {"Hf": 28, "La": 3, "O": 65, "Sc": 3}, "density_g_per_cm3": 8.785, "youngs_modulus_gpa": 127.425, "mean_coordination": 6.5, "mean_bond_length_angstrom": 2.149, "formation_energy_ev_per_atom": -3.736, "static_dielectric_constant": 19.798, "refractive_index": 2.09, "tauc_gap_ev": 5.372, "bulk_modulus_gpa": 103.448, "shear_modulus_gpa": 49.21, "electronic_dielectric_constant": 4.244, "hse06_gap_between_levels_at_gamma_ev": 5.306, "failures": [], "structure_from_the_learned_potential": {"cubic_cell_side_angstrom": 10.83, "positions_angstrom": {"Hf": [[4.57, 0.704, 2.728], [4.028, 6.179, 7.288], [9.032, 4.671, 1.267], [6.906, 5.728, 4.492], [8.212, 3.265, 6.707], [6.843, 8.029, 6.983], [8.741, 1.999, 9.763], [1.064, 1.3, 3.078], [9.957, 6.277, 7.083], [1.996, 4.193, 1.66], [1.235, 4.466, 5.434], [8.035, 8.7, 3.5], [0.526, 9.091, 5.061], [1.054, 4.395, 8.742], [6.508, 10.057, 0.433], [8.31, 0.235, 6.127], [1.094, 7.342, 10.465], [6.96, 5.398, 8.743], [2.862, 1.374, 8.007], [2.721, 8.883, 2.306], [5.909, 0.213, 8.132], [10.329, 9.958, 1.271], [1.03, 1.437, 10.489], [3.508, 9.534, 9.949], [4.247, 3.829, 9.606], [0.17, 6.582, 3.044], [8.597, 7.492, 10.536], [3.708, 9.803, 5.884]], "La": [[7.851, 2.01, 3.113], [4.822, 3.058, 5.545], [5.445, 6.1, 1.418]], "O": [[3.031, 1.945, 2.793], [2.776, 0.514, 10.019], [7.948, 7.649, 5.325], [4.722, 1.98, 8.691], [5.138, 5.173, 3.659], [10.228, 3.926, 6.874], [5.635, 9.596, 6.473], [5.594, 7.028, 8.302], [8.213, 5.528, 10.426], [6.746, 1.518, 6.756], [8.53, 2.776, 0.799], [7.184, 0.588, 9.832], [1.335, 5.391, 0.206], [5.774, 4.88, 10.279], [8.298, 9.489, 1.484], [3.461, 7.736, 6.103], [3.828, 10.347, 7.982], [1.728, 7.738, 3.987], [7.721, 3.468, 8.712], [3.249, 4.94, 5.739], [8.215, 7.233, 8.46], [5.473, 9.61, 9.584], [0.956, 2.518, 1.358], [4.341, 9.995, 1.145], [6.332, 0.759, 1.687], [3.946, 7.404, 2.631], [10.527, 5.879, 4.92], [8.037, 5.374, 6.829], [5.243, 4.481, 7.735], [3.015, 5.311, 8.878], [1.384, 10.732, 1.21], [1.772, 3.046, 7.114], [1.845, 8.59, 9.012], [10.705, 4.674, 2.352], [4.044, 9.93, 3.832], [0.899, 0.753, 8.286], [3.562, 1.098, 6.082], [9.996, 8.423, 3.592], [6.824, 7.243, 3.023], [10.594, 3.02, 9.666], [7.735, 9.833, 7.625], [9.502, 6.766, 1.441], [1.775, 9.729, 6.489], [7.654, 10.441, 4.334], [9.167, 1.529, 7.739], [5.674, 1.717, 3.956], [3.777, 4.166, 0.812], [10.492, 8.155, 6.752], [2.019, 5.214, 3.458], [5.611, 6.547, 5.798], [10.281, 8.682, 10.251], [0.837, 2.556, 4.66], [2.959, 7.97, 0.317], [7.028, 3.775, 5.126], [10.035, 0.495, 10.588], [0.838, 8.13, 1.589], [7.728, 4.692, 2.687], [1.507, 10.291, 3.744], [10.297, 10.654, 5.972], [9.019, 2.016, 5.267], [10.007, 0.612, 2.632], [10.68, 6.153, 9.071], [2.328, 2.909, 9.61], [1.151, 5.687, 7.057], [6.762, 7.946, 0.223]], "Sc": [[0.031, 1.832, 6.571], [3.639, 6.478, 4.348], [0.419, 9.586, 8.023]]}}, "structure_relaxed_by_dft": {"cubic_cell_side_angstrom": 10.759, "positions_angstrom": {"Hf": [[4.493, 0.79, 2.612], [3.928, 6.162, 7.271], [9.03, 4.621, 1.246], [6.899, 5.696, 4.493], [8.149, 3.234, 6.65], [6.771, 7.983, 6.935], [8.667, 1.962, 9.701], [0.993, 1.277, 3.072], [9.865, 6.241, 7.03], [2.015, 4.056, 1.743], [1.206, 4.456, 5.406], [7.996, 8.661, 3.473], [0.539, 9.003, 5.056], [1.024, 4.356, 8.715], [6.446, 9.97, 0.416], [8.24, 0.217, 6.069], [1.135, 7.218, 10.409], [6.895, 5.358, 8.688], [2.826, 1.362, 7.962], [2.746, 8.84, 2.292], [5.862, 0.234, 8.074], [10.274, 9.83, 1.29], [1.001, 1.397, 10.429], [3.503, 9.42, 9.844], [4.197, 3.805, 9.567], [0.221, 6.535, 3.003], [8.573, 7.434, 10.444], [3.679, 9.786, 5.806]], "La": [[7.769, 2.037, 3.095], [4.771, 3.079, 5.495], [5.456, 6.017, 1.428]], "O": [[2.945, 2.08, 2.708], [2.739, 0.459, 9.953], [7.944, 7.619, 5.307], [4.685, 1.961, 8.656], [5.116, 5.106, 3.67], [10.151, 3.933, 6.813], [5.613, 9.57, 6.39], [5.523, 6.99, 8.259], [8.162, 5.482, 10.358], [6.693, 1.527, 6.687], [8.456, 2.748, 0.797], [7.117, 0.582, 9.765], [1.303, 5.285, 0.278], [5.757, 4.803, 10.225], [8.244, 9.378, 1.435], [3.433, 7.726, 6.061], [3.812, 10.281, 7.904], [1.763, 7.697, 3.959], [7.655, 3.44, 8.646], [3.208, 4.93, 5.725], [8.168, 7.176, 8.377], [5.461, 9.51, 9.479], [0.844, 2.483, 1.35], [4.32, 9.933, 1.09], [6.28, 0.778, 1.639], [3.997, 7.39, 2.635], [10.46, 5.921, 4.904], [7.931, 5.346, 6.738], [5.152, 4.467, 7.696], [2.957, 5.325, 8.9], [1.381, 10.664, 1.246], [1.752, 3.038, 7.086], [1.886, 8.444, 8.909], [10.634, 4.596, 2.442], [4.027, 9.952, 3.744], [0.87, 0.744, 8.243], [3.532, 1.121, 6.031], [9.964, 8.42, 3.502], [6.819, 7.182, 3.018], [10.498, 2.994, 9.603], [7.69, 9.772, 7.588], [9.531, 6.704, 1.386], [1.765, 9.705, 6.467], [7.571, 10.401, 4.268], [9.098, 1.508, 7.676], [5.572, 1.747, 3.881], [3.762, 4.122, 0.823], [10.431, 8.115, 6.749], [2.026, 5.196, 3.456], [5.56, 6.529, 5.759], [10.278, 8.614, 10.159], [0.834, 2.553, 4.641], [2.986, 7.872, 0.319], [7.008, 3.725, 5.039], [9.947, 0.455, 10.526], [0.883, 8.067, 1.575], [7.698, 4.693, 2.648], [1.52, 10.236, 3.756], [10.218, 10.577, 5.89], [8.979, 1.995, 5.221], [9.908, 0.579, 2.625], [10.581, 6.099, 9.043], [2.301, 2.866, 9.561], [1.148, 5.669, 7.04], [6.72, 7.854, 0.193]], "Sc": [[0.027, 1.804, 6.521], [3.659, 6.454, 4.336], [0.418, 9.489, 8.038]]}}, "run_times": ["melt and quench on the learned potential PET-MAD-S 1.6 (with VASP's single points, to correct its pressure), 6 runs (99 atoms): 7,396 to 13,475 s each on 4 vCPUs (AMD EPYC).", "r²SCAN+rVV10 relaxation in VASP, 6 runs (99 atoms): 337 to 2,675 s each on 16 vCPUs (AMD EPYC, Intel Xeon).", "r²SCAN response to a field in VASP, 4 runs (99 atoms): 1,622 to 4,095 s each on 16 vCPUs (AMD EPYC, Intel Xeon).", "r²SCAN+rVV10 force constants in VASP, 4 runs (99 atoms): 887 to 1,207 s each on 16 vCPUs (AMD EPYC).", "r²SCAN+rVV10 elastic constants in VASP, 6 runs (99 atoms): 1,161 to 3,450 s each on 16 vCPUs (AMD EPYC, Intel Xeon).", "HSE06 levels in VASP, 4 runs (99 atoms): 214 to 532 s each on 16 vCPUs (AMD EPYC, Intel Xeon).", "r²SCAN optical spectrum in VASP, 4 runs (99 atoms): 625 to 969 s each on 16 vCPUs (AMD EPYC, Intel Xeon)."]}